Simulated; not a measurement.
{"material": "PdTe on ZnSe(001)", "family": "metallic compounds on III–V and II–VI semiconductors", "design": {"semiconductor": "ZnSe", "face": "(001)", "contact": "PdTe"}, "name": "PdTe on ZnSe(001)", "semiconductor": "ZnSe", "semiconductor_face": "(001)", "contact": "PdTe", "contact_structure": "relaxed from COD 1538227", "contact_space_group": "P6_3/mmc", "spin": "none, so any magnetic order is left out", "terminating_element": null, "segregated_element": null, "method": "Periodic cells of alternating semiconductor and contact, each with two interfaces and its own orientation of the contact, which takes the strain. The learned potential PET-MAD chose each cell's endings and arrangement. Our DFT code then relaxed all but the semiconductor's middle in r²SCAN (PAW, 480 eV). A barrier joins r²SCAN's Fermi level to the bulk's HSE06 band edges through the electrostatic potential in that middle, with spin–orbit coupling in the valence edge. It and the interface energy are means of the cell's two interfaces. The interface energy is against the bulk semiconductor and the strained contact, whose strain energy is the learned potential's, at the chemical potentials given, which are in the middle of any range that is left free, and against the pure element for any added atoms. That with no reservoir has each cell at the potentials that favour it least, of those that the two crystals allow. A relaxation has settled once its forces are under 0.12 eV/Å and the next step promises under 0.03 eV, or once they are under 0.35 eV/Å and two steps have gained under 0.03 eV.", "check_against_measurements": {"summary": "This method failed its comparison with measurements on such contacts. Against 47 published barriers of cleanly laid contacts on III–V crystals, nearly all pure metals and two on an antimony-covered face, it was 0.30 eV off (root mean square), and 0.19 eV too low on average. The difference between two contacts on one crystal was 0.22 eV off, which is worse than the 0.17 eV of predicting none, though the difference between two semiconductors under one metal did beat that. These compounds, the ordered alloys and interface energies are unchecked. So these values are this method's, and aren't known to be a real contact's.", "properties": {}}, "notes": ["every interface is clean and at 0 K; the search lets the outer 3 to 4 Å of each crystal mix, which for a reactive metal can take up most or all of the contact, as that may be only 11 Å thick", "the search is short and can miss the lowest arrangement, and the barriers have no image lowering or band bending", "the k-mesh is shifted to leave out the zone's centre, so states at a band's very edge aren't sampled; a negative barrier means that the Fermi level lies in the band, and its size is rough", "VASP supplied the band edges' small steps from the k-mesh to the true extrema, and the spin–orbit shift", "the comparison with measurements above has no II–VI crystal; in a separate one, electron barriers on ZnS, ZnTe and CdTe were nearly 0.4 eV too low"], "electron_barrier_eV": 1.68, "hole_barrier_eV": 0.61, "hse06_band_gap_eV": 2.29, "interface_energy_J_per_m2": 0.79, "interface_energy_with_no_reservoir_J_per_m2": 1.03, "values_are": "means over the cells", "cells_without_a_result": 0, "barrier_standard_error_eV": 0.08, "barrier_standard_error_is": "from these cells' scatter", "chemical_potentials_against_the_elements_eV": {"Zn": -0.85, "Se": -0.85, "Pd": -0.36, "Te": -0.36}, "cells": [{"contact_face": "(10-11)", "contact_strains_percent": [2.3, -3.2], "area_angstrom2": 112.4, "formula": "Pd35Se56Te40Zn59", "electron_barrier_eV": 1.59, "hole_barrier_eV": 0.7, "interface_energy_J_per_m2": 0.72, "k_mesh": [4, 2, 1], "largest_force_eV_per_angstrom": 0.065, "relaxation_settled": true, "thickest_mixed_layer_angstrom": 0.0, "contact_atoms": 75, "contact_atoms_over_3.6_angstrom_from_the_semiconductors": 55, "structure_from_the_learned_potential": {"lattice_angstrom": [[4.007, 8.015, 0.0], [-12.022, 4.007, 0.0], [-7.433, -2.379, 39.107]], "species": ["Te", "Te", "Te", "Te", "Pd", "Pd", "Pd", "Pd", "Te", "Te", "Pd", "Pd", "Te", "Te", "Pd", "Pd", "Te", "Te", "Te", "Te", "Zn", "Zn", "Zn", "Zn", "Zn", "Se", "Se", "Se", "Se", "Se", "Se", "Se", "Zn", "Zn", "Zn", "Zn", "Zn", "Zn", "Zn", "Se", "Se", "Se", "Se", "Se", "Se", "Se", "Zn", "Zn", "Zn", "Zn", "Zn", "Zn", "Zn", "Se", "Se", "Se", "Se", "Se", "Se", "Se", "Zn", "Zn", "Zn", "Zn", "Zn", "Zn", "Zn", "Se", "Se", "Se", "Se", "Se", "Se", "Se", "Zn", "Zn", "Zn", "Zn", "Zn", "Zn", "Zn", "Se", "Se", "Se", "Se", "Se", "Se", "Se", "Zn", "Zn", "Zn", "Zn", "Zn", "Zn", "Zn", "Se", "Se", "Se", "Se", "Se", "Se", "Se", "Zn", "Zn", "Zn", "Zn", "Zn", "Zn", "Zn", "Se", "Se", "Se", "Se", "Se", "Se", "Se", "Zn", "Zn", "Zn", "Zn", "Zn", "Zn", "Zn", "Se", "Se", "Se", "Se", "Se", "Se", "Se", "Zn", "Zn", "Zn", "Zn", "Zn", "Te", "Te", "Te", "Te", "Te", "Pd", "Te", "Te", "Te", "Pd", "Pd", "Pd", "Pd", "Pd", "Pd", "Pd", "Pd", "Pd", "Pd", "Te", "Te", "Te", "Te", "Te", "Te", "Te", "Te", "Pd", "Pd", "Pd", "Pd", "Te", "Te", "Te", "Te", "Pd", "Pd", "Pd", "Pd", "Te", "Te", "Te", "Te", "Pd", "Pd", "Pd", "Pd", "Te", "Te", "Te", "Te", "Pd", "Pd", "Pd", "Pd"], "cartesian_positions_angstrom": [[-8.178, 11.405, -17.848], [-8.166, 4.384, -17.802], [-4.161, 5.395, -17.663], [-0.164, 6.411, -17.726], [-7.479, 9.163, -16.381], [0.617, 4.165, -16.394], [-3.426, 3.12, -16.322], [-3.557, 10.142, -16.268], [-10.787, 5.774, -15.176], [-2.804, 7.717, -15.019], [-8.316, 11.613, -14.954], [-8.384, 4.666, -14.925], [1.248, 8.734, -15.032], [-6.797, 6.849, -14.978], [-4.393, 5.586, -14.813], [-0.383, 6.569, -14.835], [2.321, 5.277, -14.599], [-5.874, 10.494, -14.501], [-1.942, 4.34, -14.437], [-6.004, 3.461, -14.363], [-8.143, 7.966, -12.75], [-0.013, 7.966, -12.62], [4.02, 7.944, -12.478], [-3.801, 4.18, -12.458], [-7.883, 3.981, -12.43], [0.006, 2.067, -11.485], [-0.004, 5.919, -11.423], [-3.991, 9.886, -11.377], [-4.003, 2.02, -11.361], [-4.012, 6.234, -11.346], [-7.973, 9.902, -11.228], [-8.046, 6.058, -11.246], [-1.908, 1.973, -9.972], [-1.997, 6.05, -9.978], [-6.074, 2.013, -9.92], [1.912, 6.007, -9.923], [-10.157, 5.983, -9.922], [-5.878, 10.002, -9.879], [-5.916, 6.035, -9.886], [-1.996, 4.003, -8.557], [2.011, 8.011, -8.512], [1.974, 3.993, -8.507], [-1.985, 8.025, -8.493], [-6.006, 4.015, -8.5], [-10.02, 4.001, -8.487], [-6.007, 8.016, -8.447], [-3.978, 4.002, -7.112], [-0.027, 4.006, -7.093], [0.01, 8.023, -7.084], [-8.04, 8.015, -7.086], [-8.007, 4.015, -7.083], [-3.98, 8.011, -7.07], [4.003, 8.007, -7.081], [-0.004, 2.002, -5.666], [-0.002, 6.01, -5.669], [-8.017, 6.014, -5.662], [-8.02, 10.014, -5.662], [-4.003, 2.011, -5.667], [-4.001, 5.998, -5.667], [-4.005, 10.023, -5.661], [-6.011, 10.018, -4.25], [-10.018, 6.011, -4.25], [-6.011, 2.004, -4.25], [-6.011, 6.011, -4.25], [2.004, 6.011, -4.25], [-2.004, 2.004, -4.25], [-2.004, 6.011, -4.25], [-10.018, 4.007, -2.834], [-10.018, 8.014, -2.834], [-6.011, 4.007, -2.834], [-6.011, 8.014, -2.834], [2.004, 8.014, -2.834], [-2.004, 4.007, -2.834], [-2.004, 8.014, -2.834], [-4.007, 8.014, -1.417], [-8.014, 4.007, -1.417], [0.0, 8.014, -1.417], [-4.007, 4.007, -1.417], [-8.014, 8.014, -1.417], [0.0, 0.0, -1.417], [0.0, 4.007, -1.417], [-4.007, 10.018, 0.0], [-8.014, 6.011, 0.0], [-4.007, 2.004, 0.0], [-4.007, 6.011, 0.0], [-8.014, 10.018, 0.0], [0.0, 2.004, 0.0], [0.0, 6.011, 0.0], [-2.004, 6.011, 1.417], [-2.004, 10.018, 1.417], [2.004, 6.011, 1.417], [-2.004, 2.004, 1.417], [-6.011, 6.011, 1.417], [-6.011, 10.018, 1.417], [-10.018, 6.011, 1.417], [-2.004, 8.014, 2.834], [-6.011, 4.007, 2.834], [2.004, 8.014, 2.834], [-2.004, 4.007, 2.834], [-6.011, 8.014, 2.834], [-10.018, 4.007, 2.834], [-10.018, 8.014, 2.834], [0.0, 4.007, 4.25], [0.0, 8.014, 4.25], [-8.014, 8.014, 4.25], [0.0, 0.0, 4.25], [-4.007, 4.007, 4.25], [-4.007, 8.014, 4.25], [-8.014, 4.007, 4.25], [-0.002, 6.004, 5.656], [-3.982, 2.007, 5.681], [-8.053, 10.021, 5.656], [-0.017, 2.003, 5.686], [-3.993, 6.006, 5.664], [-3.973, 10.025, 5.652], [-8.039, 6.004, 5.648], [-6.004, 10.05, 6.968], [-6.028, 5.856, 7.03], [-10.029, 6.022, 7.072], [1.966, 6.079, 7.112], [-1.976, 5.976, 7.138], [-5.983, 2.038, 7.135], [-1.999, 2.019, 7.196], [-6.146, 7.999, 8.325], [-1.859, 8.024, 8.497], [-9.984, 3.981, 8.5], [2.0, 4.018, 8.538], [1.917, 7.987, 8.584], [-2.142, 4.026, 8.594], [-5.875, 4.016, 8.588], [-4.015, 7.861, 9.299], [-8.037, 11.847, 9.777], [-0.118, 3.845, 9.779], [-7.916, 4.186, 9.768], [-8.004, 8.17, 9.944], [-0.297, 1.777, 11.635], [-0.162, 8.37, 11.636], [-8.175, 6.13, 11.61], [-7.314, 9.973, 11.745], [-4.125, 7.236, 11.816], [2.336, 7.279, 11.936], [0.841, 5.092, 12.14], [-7.114, 2.816, 12.225], [-3.221, 3.982, 12.232], [-1.596, 6.114, 12.123], [-5.641, 5.022, 12.117], [-10.388, 6.574, 13.323], [-2.489, 1.583, 13.409], [-2.296, 8.572, 13.421], [-6.46, 7.548, 13.395], [-7.291, 2.994, 14.935], [-7.226, 9.956, 14.897], [-3.208, 4.02, 14.936], [0.828, 4.958, 14.916], [2.322, 7.253, 14.767], [-9.8, 4.264, 14.741], [-5.811, 5.299, 14.886], [-1.761, 6.328, 14.932], [-4.593, 1.658, 15.213], [-4.766, 8.729, 15.276], [-0.552, 2.627, 15.206], [-8.644, 7.638, 15.156], [-3.988, 6.331, 16.637], [-8.066, 5.317, 16.594], [0.166, 7.314, 16.592], [0.157, 0.31, 16.558], [-7.233, 2.918, 17.745], [-7.222, 9.961, 17.834], [-3.148, 3.868, 17.721], [0.86, 4.891, 17.746], [-4.708, 8.679, 18.104], [-8.659, 7.673, 18.127], [-4.643, 1.627, 18.07], [-0.644, 2.639, 18.057], [-2.144, 7.412, 18.392], [-6.191, 6.386, 18.396], [1.937, 8.366, 18.381], [-10.171, 5.433, 18.497], [-5.436, 3.97, 19.545], [-5.434, 11.013, 19.639], [-1.372, 4.979, 19.536], [2.642, 5.989, 19.632], [-4.657, 8.643, 20.946], [-8.702, 7.684, 21.063], [-4.638, 1.611, 20.869], [-0.686, 2.65, 20.994], [-6.157, 6.33, 21.229], [-10.125, 5.324, 21.378], [-2.132, 7.329, 21.198], [1.866, 8.345, 21.23]]}, "structure_relaxed_in_r2scan": {"lattice_angstrom": [[4.007, 8.015, 0.0], [-12.022, 4.007, 0.0], [-7.403, -2.461, 39.099]], "species": ["Te", "Te", "Te", "Te", "Pd", "Pd", "Pd", "Pd", "Te", "Te", "Pd", "Pd", "Te", "Te", "Pd", "Pd", "Te", "Te", "Te", "Te", "Zn", "Zn", "Zn", "Zn", "Zn", "Se", "Se", "Se", "Se", "Se", "Se", "Se", "Zn", "Zn", "Zn", "Zn", "Zn", "Zn", "Zn", "Se", "Se", "Se", "Se", "Se", "Se", "Se", "Zn", "Zn", "Zn", "Zn", "Zn", "Zn", "Zn", "Se", "Se", "Se", "Se", "Se", "Se", "Se", "Zn", "Zn", "Zn", "Zn", "Zn", "Zn", "Zn", "Se", "Se", "Se", "Se", "Se", "Se", "Se", "Zn", "Zn", "Zn", "Zn", "Zn", "Zn", "Zn", "Se", "Se", "Se", "Se", "Se", "Se", "Se", "Zn", "Zn", "Zn", "Zn", "Zn", "Zn", "Zn", "Se", "Se", "Se", "Se", "Se", "Se", "Se", "Zn", "Zn", "Zn", "Zn", "Zn", "Zn", "Zn", "Se", "Se", "Se", "Se", "Se", "Se", "Se", "Zn", "Zn", "Zn", "Zn", "Zn", "Zn", "Zn", "Se", "Se", "Se", "Se", "Se", "Se", "Se", "Zn", "Zn", "Zn", "Zn", "Zn", "Te", "Te", "Te", "Te", "Te", "Pd", "Te", "Te", "Te", "Pd", "Pd", "Pd", "Pd", "Pd", "Pd", "Pd", "Pd", "Pd", "Pd", "Te", "Te", "Te", "Te", "Te", "Te", "Te", "Te", "Pd", "Pd", "Pd", "Pd", "Te", "Te", "Te", "Te", "Pd", "Pd", "Pd", "Pd", "Te", "Te", "Te", "Te", "Pd", "Pd", "Pd", "Pd", "Te", "Te", "Te", "Te", "Pd", "Pd", "Pd", "Pd"], "cartesian_positions_angstrom": [[-8.17, 11.428, -17.833], [-8.174, 4.443, -17.77], [-4.173, 5.415, -17.615], [-0.158, 6.426, -17.697], [-7.443, 9.15, -16.402], [0.711, 4.15, -16.44], [-3.38, 3.112, -16.35], [-3.551, 10.136, -16.282], [-10.775, 5.776, -15.177], [-2.796, 7.72, -14.998], [-8.285, 11.587, -14.966], [-8.374, 4.655, -14.923], [1.271, 8.725, -15.019], [-6.804, 6.865, -14.947], [-4.406, 5.591, -14.837], [-0.375, 6.544, -14.864], [2.322, 5.28, -14.585], [-5.857, 10.464, -14.506], [-1.966, 4.353, -14.424], [-5.996, 3.457, -14.367], [-8.102, 7.961, -12.728], [-0.014, 7.968, -12.617], [3.994, 7.93, -12.466], [-3.824, 4.163, -12.441], [-7.89, 3.983, -12.417], [-0.004, 2.067, -11.498], [-0.014, 5.913, -11.44], [-3.994, 9.878, -11.377], [-4.003, 2.011, -11.336], [-4.029, 6.236, -11.363], [-7.983, 9.896, -11.215], [-8.056, 6.05, -11.233], [-1.896, 1.973, -9.955], [-2.009, 6.049, -9.988], [-6.085, 2.01, -9.905], [1.889, 6.006, -9.916], [-10.177, 5.98, -9.915], [-5.875, 10.006, -9.866], [-5.915, 6.03, -9.877], [-1.996, 4.009, -8.563], [2.008, 8.009, -8.51], [1.962, 3.992, -8.511], [-1.99, 8.017, -8.499], [-6.006, 4.012, -8.498], [-10.025, 4.003, -8.483], [-6.008, 8.015, -8.45], [-3.979, 4.0, -7.11], [-0.033, 4.009, -7.089], [0.004, 8.023, -7.084], [-8.046, 8.014, -7.091], [-8.008, 4.017, -7.079], [-3.984, 8.008, -7.068], [3.999, 8.003, -7.074], [-0.005, 2.003, -5.669], [-0.002, 6.013, -5.671], [-8.018, 6.017, -5.666], [-8.021, 10.01, -5.665], [-4.003, 2.01, -5.67], [-4.001, 5.996, -5.67], [-4.005, 10.023, -5.665], [-6.011, 10.018, -4.25], [-10.018, 6.011, -4.25], [-6.011, 2.004, -4.25], [-6.011, 6.011, -4.25], [2.004, 6.011, -4.25], [-2.004, 2.004, -4.25], [-2.004, 6.011, -4.25], [-10.018, 4.007, -2.834], [-10.018, 8.014, -2.834], [-6.011, 4.007, -2.834], [-6.011, 8.014, -2.834], [2.004, 8.014, -2.834], [-2.004, 4.007, -2.834], [-2.004, 8.014, -2.834], [-4.007, 8.014, -1.417], [-8.014, 4.007, -1.417], [0.0, 8.014, -1.417], [-4.007, 4.007, -1.417], [-8.014, 8.014, -1.417], [0.0, 0.0, -1.417], [0.0, 4.007, -1.417], [-4.007, 10.018, 0.0], [-8.014, 6.011, 0.0], [-4.007, 2.004, 0.0], [-4.007, 6.011, 0.0], [-8.014, 10.018, 0.0], [0.0, 2.004, 0.0], [0.0, 6.011, 0.0], [-2.004, 6.011, 1.417], [-2.004, 10.018, 1.417], [2.004, 6.011, 1.417], [-2.004, 2.004, 1.417], [-6.011, 6.011, 1.417], [-6.011, 10.018, 1.417], [-10.018, 6.011, 1.417], [-2.004, 8.014, 2.834], [-6.011, 4.007, 2.834], [2.004, 8.014, 2.834], [-2.004, 4.007, 2.834], [-6.011, 8.014, 2.834], [-10.018, 4.007, 2.834], [-10.018, 8.014, 2.834], [0.0, 4.007, 4.25], [0.0, 8.014, 4.25], [-8.014, 8.014, 4.25], [0.0, 0.0, 4.25], [-4.007, 4.007, 4.25], [-4.007, 8.014, 4.25], [-8.014, 4.007, 4.25], [-0.008, 6.005, 5.662], [-3.987, 2.006, 5.686], [-8.056, 10.022, 5.653], [-0.026, 2.003, 5.686], [-3.996, 6.006, 5.671], [-3.966, 10.024, 5.658], [-8.033, 6.001, 5.651], [-6.007, 10.028, 6.95], [-6.024, 5.84, 7.035], [-10.033, 6.031, 7.046], [1.966, 6.084, 7.097], [-1.982, 5.965, 7.134], [-5.982, 2.038, 7.142], [-2.007, 2.026, 7.189], [-6.152, 7.995, 8.331], [-1.861, 8.017, 8.503], [-10.012, 3.976, 8.465], [2.018, 4.02, 8.518], [1.912, 7.988, 8.586], [-2.142, 4.019, 8.605], [-5.87, 4.012, 8.613], [-4.021, 7.867, 9.305], [-8.042, 11.853, 9.757], [-0.087, 3.836, 9.73], [-7.955, 4.218, 9.694], [-8.0, 8.145, 9.951], [-0.304, 1.781, 11.655], [-0.15, 8.387, 11.57], [-8.201, 6.098, 11.605], [-7.331, 9.977, 11.752], [-4.15, 7.289, 11.851], [2.334, 7.302, 11.95], [0.83, 5.09, 12.125], [-7.112, 2.822, 12.219], [-3.241, 4.019, 12.189], [-1.606, 6.137, 12.142], [-5.667, 5.058, 12.173], [-10.398, 6.587, 13.354], [-2.558, 1.649, 13.4], [-2.229, 8.623, 13.385], [-6.516, 7.601, 13.442], [-7.269, 2.995, 14.923], [-7.244, 9.985, 14.895], [-3.22, 4.055, 14.924], [0.837, 4.996, 14.928], [2.316, 7.294, 14.771], [-9.785, 4.26, 14.741], [-5.832, 5.353, 14.903], [-1.748, 6.345, 14.902], [-4.606, 1.713, 15.21], [-4.797, 8.772, 15.322], [-0.552, 2.651, 15.217], [-8.688, 7.687, 15.196], [-3.96, 6.341, 16.597], [-8.045, 5.297, 16.611], [0.172, 7.33, 16.561], [0.174, 0.294, 16.551], [-7.202, 2.899, 17.759], [-7.226, 9.963, 17.903], [-3.135, 3.894, 17.728], [0.842, 4.928, 17.785], [-4.719, 8.687, 18.111], [-8.687, 7.664, 18.159], [-4.633, 1.639, 18.063], [-0.639, 2.64, 18.03], [-2.129, 7.408, 18.347], [-6.191, 6.378, 18.372], [1.944, 8.356, 18.346], [-10.157, 5.391, 18.481], [-5.433, 3.965, 19.575], [-5.427, 10.986, 19.696], [-1.355, 4.955, 19.569], [2.652, 5.984, 19.669], [-4.606, 8.575, 20.93], [-8.668, 7.608, 21.048], [-4.603, 1.574, 20.851], [-0.626, 2.579, 20.952], [-6.141, 6.276, 21.205], [-10.106, 5.256, 21.377], [-2.092, 7.278, 21.167], [1.883, 8.315, 21.178]]}}, {"contact_face": "(10-10)", "contact_strains_percent": [4.7, -4.2], "area_angstrom2": 96.3, "formula": "Pd28Se48Te32Zn48", "electron_barrier_eV": 1.49, "hole_barrier_eV": 0.8, "interface_energy_J_per_m2": 0.74, "rough_electron_barriers_at_the_semiconductors_upper_and_lower_faces_from_the_field_in_its_middle_eV": [1.55, 1.44], "k_mesh": [4, 2, 1], "largest_force_eV_per_angstrom": 0.066, "relaxation_settled": true, "thickest_mixed_layer_angstrom": 0.0, "contact_atoms": 60, "contact_atoms_over_3.6_angstrom_from_the_semiconductors": 46, "structure_from_the_learned_potential": {"lattice_angstrom": [[8.015, 0.0, 0.0], [0.0, 12.022, 0.0], [-0.008, -1.655, 37.572]], "species": ["Pd", "Pd", "Pd", "Pd", "Pd", "Pd", "Pd", "Pd", "Te", "Te", "Te", "Te", "Te", "Te", "Te", "Te", "Zn", "Zn", "Zn", "Zn", "Zn", "Se", "Se", "Se", "Se", "Se", "Se", "Zn", "Zn", "Zn", "Zn", "Zn", "Zn", "Se", "Se", "Se", "Se", "Se", "Se", "Zn", "Zn", "Zn", "Zn", "Zn", "Zn", "Se", "Se", "Se", "Se", "Se", "Se", "Zn", "Zn", "Zn", "Zn", "Zn", "Zn", "Se", "Se", "Se", "Se", "Se", "Se", "Zn", "Zn", "Zn", "Zn", "Zn", "Zn", "Se", "Se", "Se", "Se", "Se", "Se", "Zn", "Zn", "Zn", "Zn", "Zn", "Zn", "Se", "Se", "Se", "Se", "Se", "Se", "Zn", "Zn", "Zn", "Zn", "Zn", "Zn", "Se", "Se", "Se", "Se", "Se", "Se", "Zn", "Zn", "Zn", "Zn", "Zn", "Zn", "Se", "Se", "Se", "Se", "Se", "Se", "Zn", "Pd", "Pd", "Pd", "Pd", "Te", "Te", "Te", "Te", "Te", "Te", "Te", "Te", "Pd", "Pd", "Pd", "Pd", "Pd", "Pd", "Pd", "Pd", "Te", "Te", "Te", "Te", "Te", "Te", "Te", "Te", "Pd", "Pd", "Pd", "Pd", "Pd", "Pd", "Pd", "Pd", "Te", "Te", "Te", "Te", "Te", "Te", "Te", "Te"], "cartesian_positions_angstrom": [[4.0, 5.483, -13.855], [8.004, 2.538, -13.86], [3.998, 2.538, -13.86], [8.007, 5.483, -13.855], [4.049, 11.506, -13.628], [7.957, 11.508, -13.623], [7.96, 8.541, -13.609], [4.042, 8.542, -13.612], [1.995, 4.009, -12.732], [6.002, 4.011, -12.724], [6.002, 10.025, -12.435], [1.994, 10.025, -12.427], [7.988, 6.715, -11.482], [4.033, 6.716, -11.483], [7.984, 1.308, -11.488], [4.034, 1.305, -11.49], [2.003, 1.911, -9.954], [2.004, 6.103, -9.947], [2.001, 10.019, -9.773], [6.007, 1.858, -9.813], [6.01, 6.164, -9.809], [2.007, 4.005, -8.627], [6.014, 4.008, -8.614], [6.012, 8.182, -8.525], [6.012, 11.86, -8.528], [2.007, 8.036, -8.408], [2.006, 12.002, -8.411], [4.019, 4.006, -7.134], [-0.005, 4.007, -7.135], [4.118, 8.024, -7.061], [7.908, 8.025, -7.063], [7.908, 12.014, -7.063], [4.119, 12.011, -7.063], [4.003, 2.021, -5.684], [4.004, 5.991, -5.684], [4.005, 10.018, -5.633], [0.003, 2.023, -5.684], [0.004, 5.992, -5.685], [0.001, 10.019, -5.634], [6.011, 10.018, -4.25], [6.011, 2.004, -4.25], [6.011, 6.011, -4.25], [2.004, 10.018, -4.25], [2.004, 2.004, -4.25], [2.004, 6.011, -4.25], [6.011, 12.022, -2.834], [6.011, 4.007, -2.834], [6.011, 8.014, -2.834], [2.004, 12.022, -2.834], [2.004, 4.007, -2.834], [2.004, 8.014, -2.834], [0.0, 8.014, -1.417], [0.0, 0.0, -1.417], [0.0, 4.007, -1.417], [4.007, 8.014, -1.417], [4.007, 0.0, -1.417], [4.007, 4.007, -1.417], [0.0, 10.018, 0.0], [0.0, 2.004, 0.0], [0.0, 6.011, 0.0], [4.007, 10.018, 0.0], [4.007, 2.004, 0.0], [4.007, 6.011, 0.0], [2.004, 6.011, 1.417], [2.004, 10.018, 1.417], [2.004, 2.004, 1.417], [6.011, 6.011, 1.417], [6.011, 10.018, 1.417], [6.011, 2.004, 1.417], [2.004, 8.014, 2.834], [2.004, 12.022, 2.834], [2.004, 4.007, 2.834], [6.011, 8.014, 2.834], [6.011, 12.022, 2.834], [6.011, 4.007, 2.834], [4.007, 4.007, 4.25], [4.007, 8.014, 4.25], [4.007, 0.0, 4.25], [0.0, 4.007, 4.25], [0.0, 8.014, 4.25], [0.0, 0.0, 4.25], [4.002, 6.014, 5.657], [4.007, 10.014, 5.66], [3.998, 2.003, 5.673], [0.002, 6.013, 5.658], [-0.004, 10.014, 5.66], [0.005, 2.004, 5.673], [2.002, 9.966, 7.077], [6.01, 6.037, 7.075], [6.009, 1.988, 7.084], [6.009, 9.977, 7.084], [2.003, 6.035, 7.09], [2.002, 2.048, 7.114], [2.0, 12.0, 8.458], [6.009, 4.012, 8.459], [6.007, 11.989, 8.505], [2.003, 4.057, 8.536], [6.006, 8.006, 8.515], [1.998, 8.007, 8.537], [3.976, 11.954, 9.883], [0.024, 11.951, 9.883], [4.056, 4.183, 9.923], [7.965, 4.184, 9.921], [4.015, 7.927, 9.984], [7.996, 7.926, 9.985], [3.942, 2.015, 11.171], [0.067, 2.016, 11.166], [3.987, 10.003, 11.353], [0.009, 10.003, 11.355], [4.006, 6.019, 11.475], [-0.007, 6.018, 11.475], [6.014, 2.081, 12.481], [2.001, 2.148, 12.782], [2.0, 9.322, 12.784], [6.007, 6.77, 12.824], [6.006, 9.581, 12.89], [4.044, 8.267, 14.127], [7.969, 8.267, 14.127], [3.985, 2.366, 14.401], [0.014, 2.362, 14.398], [1.995, 11.206, 15.183], [6.002, 11.261, 15.184], [6.0, 5.404, 15.327], [1.994, 5.386, 15.338], [4.023, 9.815, 16.425], [3.958, 3.921, 16.577], [-0.032, 9.815, 16.426], [0.027, 3.919, 16.574], [3.984, 6.852, 16.545], [3.967, 0.702, 16.475], [8.014, 6.853, 16.543], [8.031, 0.702, 16.474], [6.002, 8.357, 17.764], [6.001, 2.337, 17.712], [1.994, 8.366, 17.747], [1.993, 2.286, 17.765], [3.998, 11.354, 18.908], [3.994, 5.35, 18.974], [-0.014, 11.354, 18.908], [-0.009, 5.35, 18.972], [1.991, 9.845, 20.16], [1.992, 3.848, 20.172], [5.999, 9.852, 20.175], [6.0, 3.854, 20.156], [1.988, 6.88, 20.191], [1.99, 0.826, 20.152], [5.997, 6.868, 20.213], [5.997, 0.844, 20.114], [3.992, 8.371, 21.469], [4.005, 2.346, 21.352], [-0.011, 8.373, 21.471], [-0.022, 2.345, 21.352], [1.99, 11.296, 22.564], [1.99, 5.437, 22.584], [5.997, 11.29, 22.565], [5.998, 5.446, 22.592]]}, "structure_relaxed_in_r2scan": {"lattice_angstrom": [[8.015, 0.0, 0.0], [0.0, 12.022, 0.0], [-0.009, -1.655, 37.536]], "species": ["Pd", "Pd", "Pd", "Pd", "Pd", "Pd", "Pd", "Pd", "Te", "Te", "Te", "Te", "Te", "Te", "Te", "Te", "Zn", "Zn", "Zn", "Zn", "Zn", "Se", "Se", "Se", "Se", "Se", "Se", "Zn", "Zn", "Zn", "Zn", "Zn", "Zn", "Se", "Se", "Se", "Se", "Se", "Se", "Zn", "Zn", "Zn", "Zn", "Zn", "Zn", "Se", "Se", "Se", "Se", "Se", "Se", "Zn", "Zn", "Zn", "Zn", "Zn", "Zn", "Se", "Se", "Se", "Se", "Se", "Se", "Zn", "Zn", "Zn", "Zn", "Zn", "Zn", "Se", "Se", "Se", "Se", "Se", "Se", "Zn", "Zn", "Zn", "Zn", "Zn", "Zn", "Se", "Se", "Se", "Se", "Se", "Se", "Zn", "Zn", "Zn", "Zn", "Zn", "Zn", "Se", "Se", "Se", "Se", "Se", "Se", "Zn", "Zn", "Zn", "Zn", "Zn", "Zn", "Se", "Se", "Se", "Se", "Se", "Se", "Zn", "Pd", "Pd", "Pd", "Pd", "Te", "Te", "Te", "Te", "Te", "Te", "Te", "Te", "Pd", "Pd", "Pd", "Pd", "Pd", "Pd", "Pd", "Pd", "Te", "Te", "Te", "Te", "Te", "Te", "Te", "Te", "Pd", "Pd", "Pd", "Pd", "Pd", "Pd", "Pd", "Pd", "Te", "Te", "Te", "Te", "Te", "Te", "Te", "Te"], "cartesian_positions_angstrom": [[4.004, 5.47, -13.865], [8.006, 2.545, -13.871], [4.003, 2.545, -13.872], [8.006, 5.47, -13.864], [4.056, 11.548, -13.636], [7.954, 11.548, -13.634], [7.963, 8.5, -13.617], [4.047, 8.5, -13.618], [1.998, 4.007, -12.726], [6.004, 4.003, -12.709], [6.005, 10.024, -12.498], [1.998, 10.028, -12.462], [7.98, 6.679, -11.475], [4.038, 6.679, -11.476], [7.978, 1.341, -11.479], [4.039, 1.341, -11.48], [2.002, 1.924, -9.935], [2.002, 6.091, -9.932], [2.001, 10.017, -9.793], [6.009, 1.871, -9.782], [6.009, 6.149, -9.781], [2.003, 4.007, -8.609], [6.01, 4.009, -8.586], [6.01, 8.187, -8.536], [6.011, 11.854, -8.538], [2.003, 8.037, -8.424], [2.003, 12.0, -8.426], [4.011, 4.007, -7.117], [-0.004, 4.008, -7.117], [4.116, 8.025, -7.067], [7.905, 8.025, -7.067], [7.905, 12.013, -7.069], [4.116, 12.012, -7.069], [4.005, 2.017, -5.684], [4.005, 5.998, -5.683], [4.006, 10.019, -5.64], [0.002, 2.018, -5.684], [0.003, 5.998, -5.684], [0.0, 10.019, -5.64], [6.011, 10.018, -4.25], [6.011, 2.004, -4.25], [6.011, 6.011, -4.25], [2.004, 10.018, -4.25], [2.004, 2.004, -4.25], [2.004, 6.011, -4.25], [6.011, 12.022, -2.834], [6.011, 4.007, -2.834], [6.011, 8.014, -2.834], [2.004, 12.022, -2.834], [2.004, 4.007, -2.834], [2.004, 8.014, -2.834], [0.0, 8.014, -1.417], [0.0, 0.0, -1.417], [0.0, 4.007, -1.417], [4.007, 8.014, -1.417], [4.007, 0.0, -1.417], [4.007, 4.007, -1.417], [0.0, 10.018, 0.0], [0.0, 2.004, 0.0], [0.0, 6.011, 0.0], [4.007, 10.018, 0.0], [4.007, 2.004, 0.0], [4.007, 6.011, 0.0], [2.004, 6.011, 1.417], [2.004, 10.018, 1.417], [2.004, 2.004, 1.417], [6.011, 6.011, 1.417], [6.011, 10.018, 1.417], [6.011, 2.004, 1.417], [2.004, 8.014, 2.834], [2.004, 12.022, 2.834], [2.004, 4.007, 2.834], [6.011, 8.014, 2.834], [6.011, 12.022, 2.834], [6.011, 4.007, 2.834], [4.007, 4.007, 4.25], [4.007, 8.014, 4.25], [4.007, 0.0, 4.25], [0.0, 4.007, 4.25], [0.0, 8.014, 4.25], [0.0, 0.0, 4.25], [3.999, 6.015, 5.661], [4.006, 10.012, 5.665], [3.998, 2.003, 5.678], [0.005, 6.015, 5.661], [-0.003, 10.012, 5.665], [0.005, 2.003, 5.678], [2.002, 9.951, 7.077], [6.009, 6.041, 7.067], [6.009, 1.978, 7.083], [6.009, 9.967, 7.083], [2.002, 6.04, 7.094], [2.002, 2.054, 7.115], [2.0, 11.993, 8.445], [6.008, 4.012, 8.444], [6.007, 11.975, 8.506], [2.001, 4.064, 8.54], [6.006, 8.002, 8.524], [1.999, 8.003, 8.556], [3.967, 11.942, 9.87], [0.033, 11.942, 9.869], [4.066, 4.196, 9.906], [7.95, 4.197, 9.905], [4.022, 7.908, 9.994], [7.991, 7.909, 9.994], [3.943, 2.014, 11.146], [0.055, 2.015, 11.144], [3.979, 9.995, 11.366], [0.016, 9.995, 11.366], [4.001, 6.006, 11.49], [-0.004, 6.007, 11.491], [6.007, 2.088, 12.467], [1.998, 2.173, 12.743], [1.997, 9.252, 12.766], [6.005, 6.8, 12.831], [6.004, 9.639, 12.941], [4.056, 8.285, 14.137], [7.951, 8.285, 14.138], [3.966, 2.377, 14.386], [0.026, 2.376, 14.384], [1.993, 11.205, 15.229], [6.0, 11.306, 15.216], [6.0, 5.381, 15.344], [1.993, 5.405, 15.326], [4.017, 9.808, 16.444], [3.938, 3.905, 16.579], [-0.032, 9.808, 16.444], [0.046, 3.905, 16.577], [3.984, 6.866, 16.534], [3.94, 0.727, 16.475], [8.015, 6.866, 16.534], [8.057, 0.727, 16.473], [6.0, 8.362, 17.779], [5.999, 2.332, 17.677], [1.992, 8.364, 17.775], [1.992, 2.286, 17.78], [3.993, 11.329, 18.888], [3.986, 5.373, 18.948], [-0.013, 11.33, 18.888], [-0.005, 5.372, 18.947], [1.99, 9.838, 20.145], [1.99, 3.864, 20.168], [5.998, 9.85, 20.17], [5.997, 3.871, 20.102], [1.989, 6.889, 20.176], [1.99, 0.813, 20.142], [5.998, 6.876, 20.203], [5.997, 0.82, 20.065], [3.995, 8.367, 21.496], [4.013, 2.351, 21.302], [-0.016, 8.367, 21.497], [-0.034, 2.351, 21.302], [1.989, 11.278, 22.542], [1.989, 5.458, 22.566], [5.996, 11.313, 22.525], [5.997, 5.423, 22.549]]}}, {"contact_face": "(10-11)", "contact_strains_percent": [1.0, -6.7], "area_angstrom2": 80.3, "formula": "Pd27Se35Te30Zn36", "electron_barrier_eV": 1.81, "hole_barrier_eV": 0.48, "interface_energy_J_per_m2": 0.68, "rough_electron_barriers_at_the_semiconductors_upper_and_lower_faces_from_the_field_in_its_middle_eV": [1.76, 1.86], "k_mesh": [4, 4, 1], "largest_force_eV_per_angstrom": 0.041, "relaxation_settled": true, "thickest_mixed_layer_angstrom": 0.0, "contact_atoms": 57, "contact_atoms_over_3.6_angstrom_from_the_semiconductors": 44, "structure_from_the_learned_potential": {"lattice_angstrom": [[4.007, 8.015, 0.0], [-8.015, 4.007, 0.0], [-3.706, 0.412, 36.912]], "species": ["Te", "Te", "Te", "Pd", "Pd", "Pd", "Te", "Te", "Te", "Pd", "Pd", "Pd", "Te", "Te", "Te", "Zn", "Zn", "Zn", "Se", "Se", "Se", "Se", "Se", "Zn", "Zn", "Zn", "Zn", "Zn", "Se", "Se", "Se", "Se", "Se", "Zn", "Zn", "Zn", "Zn", "Zn", "Se", "Se", "Se", "Se", "Se", "Zn", "Zn", "Zn", "Zn", "Zn", "Se", "Se", "Se", "Se", "Se", "Zn", "Zn", "Zn", "Zn", "Zn", "Se", "Se", "Se", "Se", "Se", "Zn", "Zn", "Zn", "Zn", "Zn", "Se", "Se", "Se", "Se", "Se", "Zn", "Zn", "Zn", "Zn", "Zn", "Se", "Se", "Se", "Se", "Se", "Zn", "Zn", "Zn", "Te", "Te", "Te", "Pd", "Pd", "Te", "Pd", "Te", "Te", "Pd", "Pd", "Pd", "Pd", "Pd", "Pd", "Te", "Te", "Te", "Te", "Te", "Te", "Pd", "Pd", "Pd", "Te", "Te", "Te", "Pd", "Pd", "Pd", "Te", "Te", "Te", "Pd", "Pd", "Pd", "Te", "Te", "Te", "Pd", "Pd", "Pd"], "cartesian_positions_angstrom": [[-5.768, 8.022, -14.902], [-1.776, 9.543, -15.058], [-1.711, 2.796, -15.111], [1.313, 6.152, -13.597], [-2.438, 11.705, -13.478], [-2.367, 4.9, -13.498], [0.882, 8.493, -12.345], [-3.08, 7.196, -12.226], [-7.085, 5.853, -11.94], [-1.593, 2.657, -11.97], [-1.565, 9.403, -12.112], [-5.595, 8.106, -12.058], [-0.217, 5.001, -11.69], [-4.053, 10.352, -11.595], [-4.114, 3.618, -11.668], [-6.162, 6.003, -9.477], [-2.257, 9.938, -9.597], [-1.945, 2.058, -9.434], [2.001, 7.888, -8.609], [2.02, 4.133, -8.566], [-1.986, 4.211, -8.523], [-5.996, 3.945, -8.317], [-2.011, 7.853, -8.558], [-0.001, 8.015, -7.173], [0.021, 4.037, -7.121], [3.864, 8.02, -7.036], [-3.988, 7.996, -7.143], [-3.86, 3.988, -7.0], [0.007, 9.979, -5.654], [-4.007, 6.021, -5.648], [-4.017, 9.995, -5.663], [-0.005, 2.028, -5.662], [0.006, 6.03, -5.67], [2.004, 6.011, -4.25], [-2.004, 2.004, -4.25], [-2.004, 6.011, -4.25], [-2.004, 10.018, -4.25], [-6.011, 6.011, -4.25], [2.004, 8.014, -2.834], [-2.004, 4.007, -2.834], [-2.004, 8.014, -2.834], [-6.011, 4.007, -2.834], [-6.011, 8.014, -2.834], [-4.007, 8.014, -1.417], [0.0, 0.0, -1.417], [0.0, 4.007, -1.417], [0.0, 8.014, -1.417], [-4.007, 4.007, -1.417], [-4.007, 10.018, 0.0], [0.0, 2.004, 0.0], [0.0, 6.011, 0.0], [0.0, 10.018, 0.0], [-4.007, 6.011, 0.0], [-2.004, 6.011, 1.417], [-2.004, 10.018, 1.417], [-6.011, 6.011, 1.417], [2.004, 6.011, 1.417], [-2.004, 2.004, 1.417], [-2.004, 8.014, 2.834], [-6.011, 4.007, 2.834], [-6.011, 8.014, 2.834], [2.004, 8.014, 2.834], [-2.004, 4.007, 2.834], [0.0, 4.007, 4.25], [0.0, 8.014, 4.25], [-4.007, 4.007, 4.25], [-4.007, 8.014, 4.25], [0.0, 0.0, 4.25], [0.027, 6.017, 5.653], [-0.024, 10.012, 5.67], [-4.043, 6.007, 5.638], [-4.012, 10.029, 5.674], [0.03, 1.993, 5.678], [-2.013, 6.132, 6.976], [-2.001, 1.888, 7.043], [2.01, 6.041, 7.138], [-2.025, 10.04, 7.152], [-5.987, 5.97, 7.172], [-1.983, 4.038, 8.336], [-5.872, 8.023, 8.519], [-2.26, 7.988, 8.504], [-6.079, 3.997, 8.631], [2.139, 8.019, 8.609], [-0.08, 8.159, 9.257], [0.064, 3.859, 9.564], [-3.967, 3.904, 9.677], [-0.601, 2.437, 11.709], [-0.603, 9.15, 11.749], [-4.657, 7.808, 11.759], [-3.169, 3.408, 12.049], [0.78, 4.742, 12.09], [-1.745, 5.649, 12.144], [-3.174, 10.034, 12.188], [2.324, 6.878, 12.372], [-5.711, 4.227, 12.388], [-6.398, 6.522, 13.591], [1.389, 9.084, 13.64], [-2.631, 7.736, 13.632], [2.256, 6.881, 15.183], [-5.798, 4.198, 15.17], [-1.745, 5.481, 14.933], [-3.239, 3.218, 15.098], [-3.234, 9.862, 15.159], [0.795, 4.579, 15.085], [-0.348, 7.808, 15.501], [-0.365, 1.259, 15.384], [-4.322, 6.525, 15.461], [-1.076, 3.477, 16.827], [-5.103, 8.702, 16.911], [-1.07, 10.014, 16.901], [2.204, 6.948, 18.206], [-5.852, 4.297, 18.08], [-1.801, 5.566, 18.343], [-0.364, 1.211, 18.295], [-4.358, 6.542, 18.485], [-0.339, 7.874, 18.568], [-2.89, 2.187, 18.686], [1.095, 3.487, 18.76], [-2.889, 8.818, 18.856], [0.315, 5.654, 20.172], [-3.643, 11.134, 20.058], [-3.607, 4.401, 20.089], [-0.331, 1.19, 21.628], [-4.404, 6.578, 21.484], [-0.337, 7.884, 21.544], [1.103, 3.576, 21.927], [-2.895, 8.914, 21.769], [-2.878, 2.133, 21.556]]}, "structure_relaxed_in_r2scan": {"lattice_angstrom": [[4.007, 8.015, 0.0], [-8.015, 4.007, 0.0], [-3.634, 0.355, 36.975]], "species": ["Te", "Te", "Te", "Pd", "Pd", "Pd", "Te", "Te", "Te", "Pd", "Pd", "Pd", "Te", "Te", "Te", "Zn", "Zn", "Zn", "Se", "Se", "Se", "Se", "Se", "Zn", "Zn", "Zn", "Zn", "Zn", "Se", "Se", "Se", "Se", "Se", "Zn", "Zn", "Zn", "Zn", "Zn", "Se", "Se", "Se", "Se", "Se", "Zn", "Zn", "Zn", "Zn", "Zn", "Se", "Se", "Se", "Se", "Se", "Zn", "Zn", "Zn", "Zn", "Zn", "Se", "Se", "Se", "Se", "Se", "Zn", "Zn", "Zn", "Zn", "Zn", "Se", "Se", "Se", "Se", "Se", "Zn", "Zn", "Zn", "Zn", "Zn", "Se", "Se", "Se", "Se", "Se", "Zn", "Zn", "Zn", "Te", "Te", "Te", "Pd", "Pd", "Te", "Pd", "Te", "Te", "Pd", "Pd", "Pd", "Pd", "Pd", "Pd", "Te", "Te", "Te", "Te", "Te", "Te", "Pd", "Pd", "Pd", "Te", "Te", "Te", "Pd", "Pd", "Pd", "Te", "Te", "Te", "Pd", "Pd", "Pd", "Te", "Te", "Te", "Pd", "Pd", "Pd"], "cartesian_positions_angstrom": [[-5.839, 8.107, -14.947], [-1.823, 9.501, -14.966], [-1.777, 2.869, -15.103], [1.04, 6.113, -13.558], [-2.396, 11.778, -13.546], [-2.118, 5.007, -13.399], [0.9, 8.5, -12.307], [-3.011, 7.19, -12.105], [-7.04, 5.882, -11.983], [-1.576, 2.64, -11.915], [-1.542, 9.433, -12.097], [-5.5, 8.134, -12.199], [-0.129, 4.931, -11.516], [-4.049, 10.415, -11.691], [-4.102, 3.677, -11.738], [-6.148, 5.96, -9.483], [-2.246, 9.959, -9.614], [-1.942, 2.061, -9.366], [1.99, 7.879, -8.608], [2.008, 4.105, -8.585], [-1.997, 4.222, -8.509], [-6.02, 3.93, -8.291], [-2.013, 7.867, -8.577], [-0.015, 8.015, -7.162], [0.031, 4.036, -7.109], [3.836, 8.007, -7.007], [-3.994, 7.998, -7.151], [-3.877, 3.989, -6.978], [0.008, 9.975, -5.656], [-4.008, 6.032, -5.655], [-4.02, 9.982, -5.662], [-0.008, 2.027, -5.667], [0.006, 6.031, -5.672], [2.004, 6.011, -4.25], [-2.004, 2.004, -4.25], [-2.004, 6.011, -4.25], [-2.004, 10.018, -4.25], [-6.011, 6.011, -4.25], [2.004, 8.014, -2.834], [-2.004, 4.007, -2.834], [-2.004, 8.014, -2.834], [-6.011, 4.007, -2.834], [-6.011, 8.014, -2.834], [-4.007, 8.014, -1.417], [0.0, 0.0, -1.417], [0.0, 4.007, -1.417], [0.0, 8.014, -1.417], [-4.007, 4.007, -1.417], [-4.007, 10.018, 0.0], [0.0, 2.004, 0.0], [0.0, 6.011, 0.0], [0.0, 10.018, 0.0], [-4.007, 6.011, 0.0], [-2.004, 6.011, 1.417], [-2.004, 10.018, 1.417], [-6.011, 6.011, 1.417], [2.004, 6.011, 1.417], [-2.004, 2.004, 1.417], [-2.004, 8.014, 2.834], [-6.011, 4.007, 2.834], [-6.011, 8.014, 2.834], [2.004, 8.014, 2.834], [-2.004, 4.007, 2.834], [0.0, 4.007, 4.25], [0.0, 8.014, 4.25], [-4.007, 4.007, 4.25], [-4.007, 8.014, 4.25], [0.0, 0.0, 4.25], [0.028, 6.018, 5.662], [-0.026, 10.011, 5.676], [-4.046, 6.008, 5.641], [-4.008, 10.03, 5.676], [0.043, 1.992, 5.682], [-2.017, 6.149, 6.969], [-1.996, 1.879, 7.021], [2.013, 6.064, 7.124], [-2.026, 10.046, 7.147], [-5.977, 5.934, 7.171], [-1.986, 4.038, 8.315], [-5.892, 8.024, 8.508], [-2.263, 7.996, 8.514], [-6.086, 3.983, 8.655], [2.144, 8.027, 8.613], [-0.078, 8.144, 9.24], [0.044, 3.844, 9.557], [-3.954, 3.872, 9.663], [-0.581, 2.451, 11.71], [-0.589, 9.136, 11.78], [-4.688, 7.884, 11.578], [-3.154, 3.406, 12.056], [0.768, 4.806, 12.071], [-1.755, 5.637, 12.143], [-3.168, 10.098, 12.178], [2.324, 6.943, 12.3], [-5.667, 4.254, 12.384], [-6.218, 6.588, 13.474], [1.41, 9.074, 13.661], [-2.788, 7.679, 13.509], [2.251, 6.803, 15.08], [-5.812, 4.245, 15.154], [-1.732, 5.518, 14.942], [-3.218, 3.229, 15.108], [-3.242, 9.856, 15.049], [0.794, 4.549, 15.008], [-0.27, 7.733, 15.678], [-0.418, 1.133, 15.492], [-4.313, 6.547, 15.408], [-1.041, 3.458, 16.821], [-5.122, 8.741, 16.854], [-1.079, 10.032, 16.854], [2.245, 6.847, 18.441], [-5.838, 4.334, 18.036], [-1.804, 5.548, 18.372], [-0.355, 1.196, 18.47], [-4.332, 6.578, 18.443], [-0.323, 7.838, 18.585], [-2.903, 2.206, 18.678], [1.106, 3.516, 18.66], [-2.884, 8.866, 18.746], [0.394, 5.58, 20.274], [-3.66, 11.024, 20.217], [-3.675, 4.43, 20.086], [-0.413, 1.259, 21.476], [-4.445, 6.591, 21.515], [-0.332, 7.933, 21.434], [1.044, 3.511, 22.139], [-2.86, 8.878, 21.916], [-2.908, 2.154, 21.525]]}}, {"contact_face": "(10-10)", "contact_strains_percent": [1.6, -1.3], "area_angstrom2": 96.3, "formula": "Pd24Se42Te30Zn44", "electron_barrier_eV": 1.82, "hole_barrier_eV": 0.47, "interface_energy_J_per_m2": 1.02, "rough_electron_barriers_at_the_semiconductors_upper_and_lower_faces_from_the_field_in_its_middle_eV": [1.65, 1.99], "k_mesh": [6, 2, 1], "largest_force_eV_per_angstrom": 0.053, "relaxation_settled": true, "thickest_mixed_layer_angstrom": 0.4, "contact_atoms": 54, "contact_atoms_over_3.6_angstrom_from_the_semiconductors": 38, "structure_from_the_learned_potential": {"lattice_angstrom": [[4.007, 4.007, 0.0], [-12.022, 12.022, 0.0], [-5.057, 3.166, 33.957]], "species": ["Pd", "Pd", "Pd", "Pd", "Pd", "Pd", "Pd", "Pd", "Te", "Te", "Te", "Te", "Te", "Te", "Te", "Te", "Zn", "Zn", "Zn", "Zn", "Se", "Se", "Se", "Se", "Se", "Se", "Zn", "Zn", "Zn", "Zn", "Zn", "Zn", "Se", "Se", "Se", "Se", "Se", "Se", "Zn", "Zn", "Zn", "Zn", "Zn", "Zn", "Se", "Se", "Se", "Se", "Se", "Se", "Zn", "Zn", "Zn", "Zn", "Zn", "Zn", "Se", "Se", "Se", "Se", "Se", "Se", "Zn", "Zn", "Zn", "Zn", "Zn", "Zn", "Se", "Se", "Se", "Se", "Se", "Se", "Zn", "Zn", "Zn", "Zn", "Zn", "Zn", "Se", "Se", "Se", "Se", "Se", "Se", "Zn", "Zn", "Zn", "Zn", "Zn", "Zn", "Se", "Se", "Se", "Se", "Se", "Se", "Zn", "Zn", "Zn", "Te", "Te", "Zn", "Te", "Te", "Te", "Te", "Pd", "Pd", "Pd", "Pd", "Pd", "Pd", "Pd", "Pd", "Te", "Te", "Te", "Te", "Te", "Te", "Te", "Te", "Pd", "Pd", "Pd", "Pd", "Pd", "Pd", "Pd", "Pd", "Te", "Te", "Te", "Te", "Te", "Te", "Te", "Te"], "cartesian_positions_angstrom": [[-3.5, 5.921, -13.841], [-4.688, 10.82, -13.938], [-0.625, 2.755, -13.746], [-7.807, 13.578, -13.843], [-6.614, 8.79, -13.797], [-1.579, 7.947, -13.671], [1.418, 4.691, -13.678], [-9.814, 11.605, -13.459], [-4.064, 8.482, -12.633], [-1.069, 5.282, -12.618], [-7.254, 11.175, -12.635], [1.769, 2.065, -12.466], [-3.596, 11.532, -11.601], [-0.468, 9.062, -11.49], [2.605, 5.61, -11.442], [-7.096, 14.49, -11.382], [-5.817, 12.429, -10.505], [-2.368, 3.831, -10.542], [-9.97, 14.064, -9.634], [-1.89, 9.996, -9.149], [-9.991, 11.934, -8.63], [1.995, 4.154, -8.604], [-5.962, 8.209, -8.557], [-2.048, 7.78, -8.527], [-2.027, 4.265, -8.299], [-5.984, 11.701, -8.324], [-12.002, 12.038, -7.185], [-7.935, 8.057, -7.102], [0.051, 3.979, -7.106], [-0.076, 7.956, -7.08], [-8.042, 12.055, -7.114], [-4.007, 8.022, -7.058], [-8.024, 10.043, -5.649], [-8.021, 14.059, -5.691], [-4.028, 5.995, -5.642], [-3.991, 10.037, -5.642], [0.011, 1.981, -5.681], [0.008, 5.975, -5.634], [-2.004, 10.018, -4.25], [-6.011, 10.018, -4.25], [2.004, 6.011, -4.25], [-2.004, 6.011, -4.25], [-6.011, 14.025, -4.25], [2.004, 2.004, -4.25], [-6.011, 8.014, -2.834], [-6.011, 12.022, -2.834], [-2.004, 4.007, -2.834], [-2.004, 8.014, -2.834], [-10.018, 12.022, -2.834], [2.004, 4.007, -2.834], [0.0, 8.014, -1.417], [-4.007, 8.014, -1.417], [4.007, 4.007, -1.417], [0.0, 4.007, -1.417], [-4.007, 12.022, -1.417], [-8.014, 12.022, -1.417], [-4.007, 6.011, 0.0], [-4.007, 10.018, 0.0], [0.0, 2.004, 0.0], [0.0, 6.011, 0.0], [-8.014, 10.018, 0.0], [-8.014, 14.025, 0.0], [2.004, 6.011, 1.417], [-2.004, 6.011, 1.417], [-6.011, 14.025, 1.417], [2.004, 2.004, 1.417], [-2.004, 10.018, 1.417], [-6.011, 10.018, 1.417], [-2.004, 4.007, 2.834], [-2.004, 8.014, 2.834], [-10.018, 12.022, 2.834], [2.004, 4.007, 2.834], [-6.011, 8.014, 2.834], [-6.011, 12.022, 2.834], [4.007, 4.007, 4.25], [0.0, 4.007, 4.25], [-4.007, 12.022, 4.25], [-8.014, 12.022, 4.25], [0.0, 8.014, 4.25], [-4.007, 8.014, 4.25], [-0.0, 2.0, 5.665], [0.009, 6.005, 5.685], [-8.083, 10.035, 5.693], [-8.032, 14.033, 5.678], [-3.972, 5.997, 5.638], [-3.989, 10.016, 5.64], [-1.958, 9.966, 7.018], [-6.017, 10.098, 7.011], [-2.007, 5.849, 7.112], [1.984, 2.074, 7.12], [-6.101, 13.966, 7.176], [2.031, 6.052, 7.153], [-5.938, 8.024, 8.356], [-2.027, 7.965, 8.439], [-6.061, 11.961, 8.542], [-9.78, 12.111, 8.555], [1.911, 4.038, 8.52], [-1.878, 3.957, 8.614], [-3.941, 11.987, 9.677], [0.054, 7.722, 9.736], [-4.014, 8.205, 9.843], [0.897, 1.198, 10.517], [-8.066, 10.333, 10.889], [2.28, 3.854, 10.859], [-4.202, 5.961, 11.139], [-0.376, 5.74, 11.546], [-4.084, 10.17, 11.609], [-6.905, 13.564, 11.719], [-9.568, 13.834, 12.634], [-6.429, 10.944, 12.929], [-11.717, 11.919, 12.732], [-5.863, 5.967, 13.133], [-8.721, 9.167, 13.24], [-2.704, 3.052, 13.168], [1.328, 4.336, 13.146], [-1.465, 7.18, 13.604], [-8.878, 11.689, 14.182], [-0.285, 2.322, 13.862], [-3.37, 5.442, 14.015], [-6.268, 8.458, 14.26], [-8.669, 15.015, 15.129], [0.363, 5.976, 15.416], [-2.618, 8.959, 15.472], [-5.578, 12.002, 15.451], [0.826, 3.402, 16.169], [-2.186, 6.371, 16.415], [-5.101, 9.434, 16.594], [-8.048, 12.623, 16.569], [-1.167, 1.41, 16.62], [-4.214, 4.442, 16.789], [-7.189, 7.55, 16.733], [-10.022, 10.577, 16.496], [-10.658, 13.017, 17.64], [-1.619, 3.96, 17.622], [-4.637, 6.95, 17.841], [-7.547, 10.103, 17.822], [1.819, 4.474, 18.963], [-1.198, 7.316, 19.07], [-4.156, 10.448, 19.031], [-7.038, 13.596, 18.917]]}, "structure_relaxed_in_r2scan": {"lattice_angstrom": [[4.007, 4.007, 0.0], [-12.022, 12.022, 0.0], [-5.085, 3.182, 33.933]], "species": ["Pd", "Pd", "Pd", "Pd", "Pd", "Pd", "Pd", "Pd", "Te", "Te", "Te", "Te", "Te", "Te", "Te", "Te", "Zn", "Zn", "Zn", "Zn", "Se", "Se", "Se", "Se", "Se", "Se", "Zn", "Zn", "Zn", "Zn", "Zn", "Zn", "Se", "Se", "Se", "Se", "Se", "Se", "Zn", "Zn", "Zn", "Zn", "Zn", "Zn", "Se", "Se", "Se", "Se", "Se", "Se", "Zn", "Zn", "Zn", "Zn", "Zn", "Zn", "Se", "Se", "Se", "Se", "Se", "Se", "Zn", "Zn", "Zn", "Zn", "Zn", "Zn", "Se", "Se", "Se", "Se", "Se", "Se", "Zn", "Zn", "Zn", "Zn", "Zn", "Zn", "Se", "Se", "Se", "Se", "Se", "Se", "Zn", "Zn", "Zn", "Zn", "Zn", "Zn", "Se", "Se", "Se", "Se", "Se", "Se", "Zn", "Zn", "Zn", "Te", "Te", "Zn", "Te", "Te", "Te", "Te", "Pd", "Pd", "Pd", "Pd", "Pd", "Pd", "Pd", "Pd", "Te", "Te", "Te", "Te", "Te", "Te", "Te", "Te", "Pd", "Pd", "Pd", "Pd", "Pd", "Pd", "Pd", "Pd", "Te", "Te", "Te", "Te", "Te", "Te", "Te", "Te"], "cartesian_positions_angstrom": [[-3.503, 5.943, -13.789], [-4.692, 10.83, -13.99], [-0.599, 2.769, -13.74], [-7.765, 13.578, -13.869], [-6.615, 8.807, -13.855], [-1.609, 7.977, -13.621], [1.455, 4.68, -13.62], [-9.767, 11.607, -13.514], [-4.075, 8.512, -12.61], [-1.068, 5.291, -12.612], [-7.205, 11.184, -12.682], [1.807, 2.081, -12.482], [-3.571, 11.53, -11.668], [-0.501, 9.064, -11.479], [2.662, 5.624, -11.42], [-6.995, 14.523, -11.44], [-5.777, 12.426, -10.513], [-2.368, 3.856, -10.559], [-10.025, 14.054, -9.622], [-1.919, 9.97, -8.959], [-9.998, 11.927, -8.638], [1.98, 4.146, -8.61], [-5.972, 8.205, -8.54], [-2.055, 7.73, -8.524], [-2.046, 4.208, -8.297], [-5.979, 11.717, -8.335], [-12.01, 12.032, -7.18], [-7.944, 8.057, -7.077], [0.038, 3.985, -7.094], [-0.092, 7.952, -7.055], [-8.037, 12.054, -7.113], [-4.013, 8.017, -7.038], [-8.026, 10.049, -5.653], [-8.024, 14.057, -5.702], [-4.029, 5.991, -5.643], [-3.99, 10.032, -5.644], [0.011, 1.978, -5.69], [0.008, 5.972, -5.632], [-2.004, 10.018, -4.25], [-6.011, 10.018, -4.25], [2.004, 6.011, -4.25], [-2.004, 6.011, -4.25], [-6.011, 14.025, -4.25], [2.004, 2.004, -4.25], [-6.011, 8.014, -2.834], [-6.011, 12.022, -2.834], [-2.004, 4.007, -2.834], [-2.004, 8.014, -2.834], [-10.018, 12.022, -2.834], [2.004, 4.007, -2.834], [0.0, 8.014, -1.417], [-4.007, 8.014, -1.417], [4.007, 4.007, -1.417], [0.0, 4.007, -1.417], [-4.007, 12.022, -1.417], [-8.014, 12.022, -1.417], [-4.007, 6.011, 0.0], [-4.007, 10.018, 0.0], [0.0, 2.004, 0.0], [0.0, 6.011, 0.0], [-8.014, 10.018, 0.0], [-8.014, 14.025, 0.0], [2.004, 6.011, 1.417], [-2.004, 6.011, 1.417], [-6.011, 14.025, 1.417], [2.004, 2.004, 1.417], [-2.004, 10.018, 1.417], [-6.011, 10.018, 1.417], [-2.004, 4.007, 2.834], [-2.004, 8.014, 2.834], [-10.018, 12.022, 2.834], [2.004, 4.007, 2.834], [-6.011, 8.014, 2.834], [-6.011, 12.022, 2.834], [4.007, 4.007, 4.25], [0.0, 4.007, 4.25], [-4.007, 12.022, 4.25], [-8.014, 12.022, 4.25], [0.0, 8.014, 4.25], [-4.007, 8.014, 4.25], [0.002, 2.002, 5.67], [0.011, 6.008, 5.685], [-8.081, 10.039, 5.702], [-8.033, 14.034, 5.676], [-3.976, 6.0, 5.644], [-3.993, 10.02, 5.65], [-1.959, 9.966, 7.02], [-6.019, 10.093, 7.018], [-2.005, 5.859, 7.101], [1.984, 2.087, 7.112], [-6.104, 13.96, 7.157], [2.024, 6.066, 7.135], [-5.939, 8.025, 8.365], [-2.029, 7.972, 8.444], [-6.051, 11.969, 8.543], [-9.761, 12.109, 8.535], [1.933, 4.056, 8.536], [-1.857, 3.966, 8.599], [-3.933, 12.001, 9.686], [0.064, 7.756, 9.711], [-4.018, 8.199, 9.848], [0.948, 1.202, 10.464], [-8.051, 10.368, 10.895], [2.349, 3.811, 10.852], [-4.107, 5.964, 11.172], [-0.425, 5.713, 11.476], [-4.049, 10.181, 11.627], [-6.807, 13.536, 11.691], [-9.527, 13.879, 12.59], [-6.39, 10.918, 12.957], [-11.636, 11.891, 12.661], [-5.844, 5.908, 13.136], [-8.666, 9.162, 13.282], [-2.791, 3.074, 13.095], [1.213, 4.328, 13.106], [-1.525, 7.032, 13.557], [-8.903, 11.685, 14.163], [-0.346, 2.274, 13.785], [-3.469, 5.371, 14.228], [-6.197, 8.466, 14.296], [-8.613, 14.999, 15.102], [0.292, 5.932, 15.331], [-2.644, 9.001, 15.504], [-5.574, 11.972, 15.448], [0.811, 3.372, 15.985], [-2.183, 6.404, 16.465], [-5.101, 9.457, 16.679], [-8.022, 12.645, 16.508], [-1.195, 1.378, 16.525], [-4.204, 4.427, 16.771], [-7.156, 7.53, 16.729], [-9.973, 10.578, 16.482], [-10.64, 13.054, 17.557], [-1.618, 3.913, 17.595], [-4.61, 6.987, 17.865], [-7.585, 10.082, 17.825], [1.847, 4.497, 18.877], [-1.208, 7.344, 19.026], [-4.143, 10.474, 19.046], [-7.044, 13.608, 18.871]]}}], "notes_on_the_results": {"notes": ["the search could add or remove atoms at the chemical potentials given, as if from a reservoir, and the interface energy includes what that gained; had the two crystals been their only source, with pure elements left over, the same cells would give 1.03 J/m², or less if those elements reacted in turn", "the calculated gap is 0.2 to 0.4 eV narrower than the measured one"]}, "run_times": ["structure search with the learned potential PET-MAD, 4 runs (128 to 190 atoms): 495 to 790 s each on 16 vCPUs (AMD EPYC).", "r²SCAN relaxation in our DFT code (190 atoms): 417 s on 60 vCPUs (Intel Xeon).", "r²SCAN single point in our DFT code (190 atoms): 1,368 s on 60 vCPUs (Intel Xeon).", "r²SCAN relaxation in our DFT code, 3 runs (128 to 156 atoms): 297 to 619 s each on 16 vCPUs (AMD EPYC, Intel Xeon).", "r²SCAN single point in our DFT code, 3 runs (128 to 156 atoms): 124 to 202 s each on 60 vCPUs (AMD EPYC, Intel Xeon)."]}